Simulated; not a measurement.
{"formula": "Ag2P3O9", "space_group": "P6_3/mcm", "property": "orbital make-up of the electronic states", "method": {"name": "r²SCAN, with Löwdin's projections of the states", "program": "our DFT code", "known_error": "In our tests on 61 crystals, our DFT code and VASP agreed within 0.05 eV on a centre and 1 point on a share nine times in ten, but another choice of orbitals often changes a share by 10 to 60% of itself, and typically moves a centre by 0.1 eV, or by 0.3 for an early metal's d and 0.7 for a metal's p."}, "notes": ["Our DFT code projects the states on free atoms' orbitals, made orthogonal by Löwdin's method, and our own script averages over energy, so counts and shares are approximate.", "A shell's centre is the mean energy of the middle 80% of its filled states, over all its element's atoms, and its marks are the means around their 10% and 90% points. Its count includes its share of the bonds, so a formally empty shell has one too.", "Energies are from the Fermi level, and states are counted down to −12 eV. A shell may have gaps between its marks, so its centre is a mean and needn't be a level. Weight in a distant band can pull a mark far out, and the centre too.", "Densities of states are of both spins, and are converged to about 5%, except beside narrow peaks and in dips. Those at the Fermi level are averaged over about 0.1 eV, so beside a steep edge they take in its tail.", "The rest of the states lies in shells that aren't named, such as most elements' outer s, or in no orbital, as between the atoms. Most metals' empty p shells aren't projected on, so their neighbours' counts and shares take in part of that weight.", "The remaining notes are on the crystal's structure and ground state.", "Without a U, r²SCAN can turn an insulating oxide or halide with moments into a metal.", "r²SCAN can give a metal moments that are too large, or that the real one lacks, and can choose the wrong order."], "caution": "Some of these results are doubtful; see the notes after them.", "values": {"filled_shells": {"Ag 4d": {"electrons_per_atom": 9.6, "centre_eV": -1.81, "lower_mark_eV": -3.9, "upper_mark_eV": -0.5}, "P 3p": {"electrons_per_atom": 1.1, "centre_eV": -7.04, "lower_mark_eV": -11.6, "upper_mark_eV": -3.0}, "O 2p": {"electrons_per_atom": 5.0, "centre_eV": -4.3, "lower_mark_eV": -8.6, "upper_mark_eV": -1.5}}, "states_at_the_fermi_level_per_eV_per_atom": 0.21, "mean_states_per_eV_per_atom_in_ranges_from_the_fermi_level": {"−1.5 to 0 eV": 0.62, "−0.3 to 0 eV": 0.32, "0 to 0.3 eV": 0.23, "0 to 1.5 eV": 0.048}, "shares_at_the_fermi_level_percent": {"Ag 4d": 60, "O 2p": 36, "P 3p": 2, "the rest": 3}, "states_at_the_fermi_level_per_eV_per_atom_of_its_element": {"Ag 4d": 0.89, "P 3p": 0.019, "O 2p": 0.12}}, "structure": {"cell": {"a": 6.63, "c": 9.698}, "sites": [["Ag", "4d", "1/3", "2/3", 0], ["P", "6g", 0.2579, 0, 0.25], ["O", "6g", 0.7821, 0, 0.25], ["O", "12k", 0.3732, 0, 0.1174]], "relaxed_in": "r²SCAN", "starting_structure": "a calculated one from the Alexandria database"}, "ground_state": {"method": "r²SCAN", "program": "our DFT code", "energy_above_hull_meV_per_atom": 3, "magnetic_order": "ferromagnetic", "kind_of_order_is_decided_in_this_method": false}, "notes_on_the_results": {"notes": ["What a shell has below the lowest energy that is counted, as in the 2s bands of N, O and F, is left out, so its count can be short. That limit may run through a band here, so the marks and centres of P 3p may depend on it.", "Within 1.5 eV of the Fermi level the density of states, per eV and atom and averaged over about 0.1 eV, is highest (1.29) at −1.30 eV. It stays above half of that from −1.48 to −1.07 eV. Within 1.5 eV of the Fermi level it is lowest (0.000) at the upper end of that range.", "The remaining notes are on the crystal's structure and ground state.", "The magnetic order is undecided, since the lowest states are too close to rank with confidence.", "The Ag ions lie on a symmetry axis and, by a rough count from the net moment, may have their d level partly filled, and no run started from a Jahn–Teller distortion that alternates from ion to ion. So r²SCAN could have missed a gap that needs such a distortion, or an order of the orbitals or charges."]}, "run_times": {"this_property": ["Our DFT code, r²SCAN single point with density of states (28 atoms, 144 k-points, 1,008-point k-mesh for the density of states, spin-polarised): 74 s on 16 vCPUs (AMD EPYC)."]}}